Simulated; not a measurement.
{"formula": "Co2Pd3Pt", "space_group": "C2/m", "property": "magnetocrystalline anisotropy and orbital moments", "method": {"name": "r²SCAN with spin–orbit coupling, in the projected form, by second variation, summed by tetrahedra, without the spins' canting", "program": "dft", "known_error": "On 20 ferromagnetic metals in our tests, given their measured structures and orders, it had the measured easy direction for 16 and the anisotropy constant within a factor of two for 10, but another order can reverse its sign. r²SCAN has no unique form for spins that can tilt. On 60 random magnets with small cells, in the DFT code but with smearing, older PAW data and coarser k-meshes, the spin–orbit part in its multicollinear form, which we trust less, differed from the projected form's by a median of 21%, and had the other sign for 6."}, "notes": ["The anisotropy field is 2K/M, the magnetic hardness is √(K/μ₀M²), and the bound on the energy product is for a coercivity as large as that field.", "With so heavy an element, second variation can be a third off a self-consistent result.", "The anisotropy is for 0 K, and includes the dipolar energy. We haven't tested the orbital moments against measurements.", "An element's sites are numbered as they come in the structure.", "The remaining notes are on the crystal's structure and ground state.", "r²SCAN puts the magnetic metals Cr, Fe and Co too low in energy beside many of their compounds, so one that has been made can seem unstable, most of all where that element is among its competing phases.", "r²SCAN can give a metal moments that are too large, or that the real one lacks, and can choose the wrong order."], "structure": {"cell": {"a": 16.376, "b": 2.703, "c": 8.826, "beta": 121.6}, "sites": [["Co", "4i", 0.0573, 0, 0.4305], ["Co", "4i", 0.2791, 0, 0.4112], ["Pd", "4i", 0.0556, 0, 0.9265], ["Pd", "4i", 0.2739, 0, 0.8904], ["Pd", "4i", 0.3839, 0, 0.7459], ["Pt", "4i", 0.3963, 0, 0.2903]], "relaxed_in": "r²SCAN", "starting_structure": "a calculated one from the Alexandria database"}, "values": {"anisotropy_constant_MJ_per_m3": 3.72, "anisotropy_energy_meV_per_magnetic_atom": 0.97, "easy_axis": "[1 0 −2]", "hard_axis": "[0.55 0 1]", "direction_is_clear_of_the_k_point_error": true, "anisotropy_field_T": 12, "magnetic_hardness_parameter": 2.8, "bound_on_the_energy_product_kJ_per_m3": 119, "spin_magnetisation_T": 0.77, "orbital_moments_μB": {"spins along [1 0 −2]": {"Co1": 0.066, "Co2": 0.091, "Pd1": 0.025, "Pd2": 0.022, "Pd3": 0.039, "Pt": 0.121}, "spins along b": {"Co1": 0.059, "Co2": 0.075, "Pd1": 0.015, "Pd2": 0.017, "Pd3": 0.034, "Pt": 0.136}}}, "ground_state": {"method": "r²SCAN", "program": "dft", "energy_above_hull_meV_per_atom": 42, "magnetic_order": "ferromagnetic"}, "notes_on_the_results": {"notes": ["Spin–orbit coupling is added to the collinear state by second variation. In r²SCAN the spin moments within atomic spheres are Co1 2.25, Co2 2.23, Pd1 0.24, Pd2 0.28, Pd3 0.35, Pt 0.43 μB. The magnetic atoms are taken to be those of Co1 and Co2.", "The easiest direction is [1 0 −2]. Spins along b cost 0.97 meV per magnetic atom more, and along [0.55 0 1], the hardest, 1.14. The barrier between the first two is K = 3.72 MJ/m³, to within about 0.12 from the k-points and how they are summed.", "In meV per magnetic atom, the energy along b less that along [1 0 −2] is made of +0.99 from spin–orbit coupling in second variation with smearing, −0.01 from removing the smearing and −0.02 from the dipolar fields between the atoms (without a sample's shape). Half the change in each element's spin–orbit energy is Co +0.03, Pd +0.19, Pt +0.72. That splits what two elements cause together equally between them, and would add up to the first part if second order were exact.", "Orbital moments are means over a site's atoms, projected on orthogonalised (Löwdin) atomic orbitals, in second variation, and positive where parallel to the atom's spin.", "The dipolar part is summed over the spin density of the run without spin–orbit coupling. It leaves out each atom's field on itself, taking an atom to be all the points that lie nearest to it. With touching spheres as the atoms, it would be −0.01 meV per magnetic atom, in place of −0.02.", "In its projected form, r²SCAN sees the spin density only along the direction that is being tested, so a tilt of the spins away from that direction has no exchange field. Symmetry lets the spins cant when they lie along some of these directions. The projected form leaves out the energy of that canting, which can exceed the whole anisotropy, and reverse its sign.", "The finest k-mesh has 6,075 points. The directions' energies are summed on it by tetrahedra, which have no smearing but converge more slowly with the k-mesh. The density, the spin and orbital moments and the elements' shares have a Gaussian smearing of 0.1 eV. The PAW data and the cutoff, of 627 eV, are the defaults of the DFT code."]}, "run_times": {"this_property": ["r²SCAN single point (12 atoms, 225 k-points, spin-polarised): 66 s on 8 vCPUs (Intel Xeon).", "NumPy and SciPy, dipolar sum over the spin density: 8 s on 8 vCPUs (Intel Xeon).", "r²SCAN single point with force-theorem magnetic anisotropy, continued from the converged state, 2 runs (12 atoms, 225 k-points, spin-polarised): 11 min (1,800-point k-mesh for the non-self-consistent bands) and 29 min (6,075-point k-mesh for the non-self-consistent bands) on 8 vCPUs (Intel Xeon).", "Together these used 5.4 vCPU-hours."]}}